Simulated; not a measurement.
{"formula": "YScOSe2", "space_group": "P4/nmm", "property": "electric field gradients and quadrupole couplings", "method": {"name": "r²SCAN", "program": "dft", "known_error": "In our tests on 74 crystals, 83 quadrupole couplings of various elements lay typically 10% from the measured ones, and within 25% four times in five, though small ones can be far off."}, "notes": ["The gradients are for atoms at rest. Vzz is the tensor's principal value of largest size. A coupling is the size of eQVzz/h, for the isotope's tabulated quadrupole moment Q (Stone, IAEA, INDC(NDS)-0833, 2021). A site's number counts its element's sites in the structure's order."], "caution": "The crystal's structure or ground state is in some doubt; see the notes after the results.", "values": {"sites": {"Y": {"Vzz_1e21_V_per_m2": 7.3, "asymmetry": 0.0}, "Sc": {"Vzz_1e21_V_per_m2": -4.34, "asymmetry": 0.0, "Vzz_axis": "along c (towards a neighbouring Se)", "isotope": "45Sc", "quadrupole_coupling_size_MHz": 23.1, "highest_NQR_line_MHz": 4.95}, "O": {"Vzz_1e21_V_per_m2": 1.03, "asymmetry": 0.0, "isotope": "17O", "quadrupole_coupling_size_MHz": 0.641, "highest_NQR_line_MHz": 0.192}, "Se1": {"Vzz_1e21_V_per_m2": -8.21, "asymmetry": 0.0}, "Se2": {"Vzz_1e21_V_per_m2": -3.04, "asymmetry": 0.0}}}, "structure": {"origin_choice": 2, "cell": {"a": 3.865, "c": 13.837}, "sites": [["Y", "2c", 0.25, 0.25, 0.0808], ["Sc", "2c", 0.25, 0.25, 0.6204], ["O", "2a", 0.75, 0.25, 0], ["Se", "2c", 0.25, 0.25, 0.4105], ["Se", "2c", 0.25, 0.25, 0.7984]], "relaxed_in": "r²SCAN", "starting_structure": "a calculated one from the Alexandria database"}, "ground_state": {"method": "r²SCAN", "program": "dft", "energy_above_hull_meV_per_atom": 88, "magnetic_order": "none"}, "notes_on_the_results": {"notes": ["The remaining notes are on the crystal's structure and ground state.", "In r²SCAN, a gap as narrow as this crystal's is often half the real one, or less."]}, "run_times": {"this_property": ["r²SCAN single point with electric field gradients (10 atoms, 196 k-points): 10 s on 4 vCPUs (AMD EPYC)."]}}